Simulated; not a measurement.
{"series": "A film of a tetragonal (P4mm) perovskite-type crystal (001), 17 cation planes thick, ending in AO, at the polar bulk's lattice, between RuO₂-ended SrRuO₃(001) electrodes, with Ca in place of all the outermost cations at the top face", "what_changes": "the film", "about": "These values are gathered from the members' own records, and the series may have further members that aren't given here. A pair of members is compared in the methods that have both. The methods disagree on it if two put it in opposite orders, each by more than any stated margin, and it's otherwise too close to tell if one is within that margin. Signs are counted likewise. A percentage is null where the mean size is within the margin. Agreement between methods doesn't show that they're right.", "quantities": [{"quantity": "the electron barrier at the top electrode, with the polarisation pointing towards it, with HSE06's band edges, in eV", "methods_and_checks": ["Each is a shorted, periodic stack at 0 K, relaxed in r²SCAN+rVV10 in VASP from one domain, with interfaces that the learned potential PET-MAD proposed. The other methods are single points on that structure. The electrodes are strained onto the film, by amounts and in cells that can differ between members. An alloy is one ordered arrangement. A stack with an electrode of pure Fe, Co or Ni has collinear spin, and any other has no spin, even if it's magnetic. A barrier is the distance from the Fermi level to the film's band edge, extrapolated to its outermost cations along the straight line of the electrostatic potential at its middle's atoms, whose slope is the field. In a polar (001) fluorite that line is fitted with a tail from each face, which falls to 31% a plane, so its field is the one that the middle would have without the faces' distortions. The values with HSE06's edges are r²SCAN+rVV10's, moved by HSE06's shift of the edge in the film's bulk, so for one bulk their changes are r²SCAN+rVV10's own. These ideal interfaces miss our marks against measured ones, which are rough, oxidised and full of defects. Our 52 barriers with HSE06's edges are a mean of 0.6 eV (28%) off, counting three that we couldn't calculate as wholly wrong, and their changes between electrodes 0.47 eV (94%), with 71% of signs right. In GaN the Fermi level always came out too near the valence band, by up to 1.2 eV. In our own tests, HSE06 in the whole stack differed from its edges alone by a mean of 0.15 eV, and by up to 0.7 (25%). An electrode twice as thick moved two stacks' barriers by up to 0.07 eV (3%), and Quantum ESPRESSO matched VASP's PBEsol barriers to a mean of 0.01 eV (under 1%). Faces of nearly the same energy can have very different barriers, and the search can miss a lower one. Between HfO₂, Hf₀.₅Zr₀.₅O₂ and ZrO₂ on one electrode, beyond the usual shift between those films, 30% of the barriers differed by over 0.25 eV (14% of their mean), and the worst by 2.5 eV, which can reverse the change on switching. So such a difference may come from the face that was found, and not from the film or electrode."], "members": [{"member": "BaTiO₃", "note": "Its cell has 16 Å², with an electrode strained by up to 1%. It has doubts on spin, carriers that may spill into the film in r²SCAN+rVV10 and a band edge that may pin a lower method.", "HSE06's edges on r²SCAN+rVV10's line-up": 0.75}, {"member": "PbTiO₃", "note": "Its cell has 15 Å², with an electrode strained by up to 1%. It has doubts on spin and carriers that may spill into the film in r²SCAN+rVV10.", "HSE06's edges on r²SCAN+rVV10's line-up": 0.52}]}, {"quantity": "the electron barrier at the top electrode, with the polarisation pointing towards it, in eV", "methods_and_checks": ["Each is a shorted, periodic stack at 0 K, relaxed in r²SCAN+rVV10 in VASP from one domain, with interfaces that the learned potential PET-MAD proposed. The other methods are single points on that structure. The electrodes are strained onto the film, by amounts and in cells that can differ between members. An alloy is one ordered arrangement. A stack with an electrode of pure Fe, Co or Ni has collinear spin, and any other has no spin, even if it's magnetic. A barrier is the distance from the Fermi level to the film's band edge, extrapolated to its outermost cations along the straight line of the electrostatic potential at its middle's atoms, whose slope is the field. In a polar (001) fluorite that line is fitted with a tail from each face, which falls to 31% a plane, so its field is the one that the middle would have without the faces' distortions. These ideal interfaces miss our marks against measured ones, which are rough, oxidised and full of defects. Our 52 barriers with HSE06's edges are a mean of 0.6 eV (28%) off, counting three that we couldn't calculate as wholly wrong, and their changes between electrodes 0.47 eV (94%), with 71% of signs right. In GaN the Fermi level always came out too near the valence band, by up to 1.2 eV. In our own tests, HSE06 in the whole stack differed from its edges alone by a mean of 0.15 eV, and by up to 0.7 (25%). An electrode twice as thick moved two stacks' barriers by up to 0.07 eV (3%), and Quantum ESPRESSO matched VASP's PBEsol barriers to a mean of 0.01 eV (under 1%). Faces of nearly the same energy can have very different barriers, and the search can miss a lower one. Between HfO₂, Hf₀.₅Zr₀.₅O₂ and ZrO₂ on one electrode, beyond the usual shift between those films, 30% of the barriers differed by over 0.25 eV (14% of their mean), and the worst by 2.5 eV, which can reverse the change on switching. So such a difference may come from the face that was found, and not from the film or electrode."], "members": [{"member": "BaTiO₃", "note": "Its cell has 16 Å², with an electrode strained by up to 1%. It has doubts on spin, carriers that may spill into the film in r²SCAN+rVV10 and a band edge that may pin a lower method.", "r²SCAN+rVV10": 0.36, "PBEsol": 0.15, "LDA": 0.11, "RPBE": 0.2, "TASK": 0.49}, {"member": "PbTiO₃", "note": "Its cell has 15 Å², with an electrode strained by up to 1%. It has doubts on spin and carriers that may spill into the film in r²SCAN+rVV10.", "r²SCAN+rVV10": 0.0, "PBEsol": -0.15, "LDA": -0.18, "RPBE": -0.1, "TASK": 0.08}], "agreement": {"margin": 0.05, "all methods": {"on_each_member's_sign": {"agree": 1, "disagree": 1}, "on_each_pair's_order": {"agree": 1, "disagree": 0}}, "PBEsol against r²SCAN+rVV10": {"on_each_member's_sign": {"agree": 1, "disagree": 0, "too_close_to_tell": 1}, "on_each_pair's_order": {"agree": 1, "disagree": 0}, "mean_difference": -0.18, "mean_absolute_difference_as_percent_of_the_mean_size": 100.0, "mean_absolute_difference_in_changes_between_members_as_percent_of_their_mean_size": 16.7}, "LDA against r²SCAN+rVV10": {"on_each_member's_sign": {"agree": 1, "disagree": 0, "too_close_to_tell": 1}, "on_each_pair's_order": {"agree": 1, "disagree": 0}, "mean_difference": -0.215, "mean_absolute_difference_as_percent_of_the_mean_size": 119.4, "mean_absolute_difference_in_changes_between_members_as_percent_of_their_mean_size": 19.4}, "RPBE against r²SCAN+rVV10": {"on_each_member's_sign": {"agree": 1, "disagree": 0, "too_close_to_tell": 1}, "on_each_pair's_order": {"agree": 1, "disagree": 0}, "mean_difference": -0.13, "mean_absolute_difference_as_percent_of_the_mean_size": 72.2, "mean_absolute_difference_in_changes_between_members_as_percent_of_their_mean_size": 16.7}, "TASK against r²SCAN+rVV10": {"on_each_member's_sign": {"agree": 1, "disagree": 0, "too_close_to_tell": 1}, "on_each_pair's_order": {"agree": 1, "disagree": 0}, "mean_difference": 0.105, "mean_absolute_difference_as_percent_of_the_mean_size": 58.3, "mean_absolute_difference_in_changes_between_members_as_percent_of_their_mean_size": 13.9}}}, {"quantity": "the electron barrier at the top electrode, with the polarisation pointing away from it, with HSE06's band edges, in eV", "methods_and_checks": ["Each is a shorted, periodic stack at 0 K, relaxed in r²SCAN+rVV10 in VASP from one domain, with interfaces that the learned potential PET-MAD proposed. The other methods are single points on that structure. The electrodes are strained onto the film, by amounts and in cells that can differ between members. An alloy is one ordered arrangement. A stack with an electrode of pure Fe, Co or Ni has collinear spin, and any other has no spin, even if it's magnetic. A barrier is the distance from the Fermi level to the film's band edge, extrapolated to its outermost cations along the straight line of the electrostatic potential at its middle's atoms, whose slope is the field. In a polar (001) fluorite that line is fitted with a tail from each face, which falls to 31% a plane, so its field is the one that the middle would have without the faces' distortions. The values with HSE06's edges are r²SCAN+rVV10's, moved by HSE06's shift of the edge in the film's bulk, so for one bulk their changes are r²SCAN+rVV10's own. These ideal interfaces miss our marks against measured ones, which are rough, oxidised and full of defects. Our 52 barriers with HSE06's edges are a mean of 0.6 eV (28%) off, counting three that we couldn't calculate as wholly wrong, and their changes between electrodes 0.47 eV (94%), with 71% of signs right. In GaN the Fermi level always came out too near the valence band, by up to 1.2 eV. In our own tests, HSE06 in the whole stack differed from its edges alone by a mean of 0.15 eV, and by up to 0.7 (25%). An electrode twice as thick moved two stacks' barriers by up to 0.07 eV (3%), and Quantum ESPRESSO matched VASP's PBEsol barriers to a mean of 0.01 eV (under 1%). Faces of nearly the same energy can have very different barriers, and the search can miss a lower one. Between HfO₂, Hf₀.₅Zr₀.₅O₂ and ZrO₂ on one electrode, beyond the usual shift between those films, 30% of the barriers differed by over 0.25 eV (14% of their mean), and the worst by 2.5 eV, which can reverse the change on switching. So such a difference may come from the face that was found, and not from the film or electrode."], "members": [{"member": "BaTiO₃", "note": "Its cell has 16 Å², with an electrode strained by up to 1%. It has doubts on spin, carriers that may spill into the film in r²SCAN+rVV10 and a band edge that may pin a lower method.", "HSE06's edges on r²SCAN+rVV10's line-up": 1.45}, {"member": "PbTiO₃", "note": "Its cell has 15 Å², with an electrode strained by up to 1%. It has doubts on spin and carriers that may spill into the film in r²SCAN+rVV10.", "HSE06's edges on r²SCAN+rVV10's line-up": 2.07}]}, {"quantity": "the electron barrier at the top electrode, with the polarisation pointing away from it, in eV", "methods_and_checks": ["Each is a shorted, periodic stack at 0 K, relaxed in r²SCAN+rVV10 in VASP from one domain, with interfaces that the learned potential PET-MAD proposed. The other methods are single points on that structure. The electrodes are strained onto the film, by amounts and in cells that can differ between members. An alloy is one ordered arrangement. A stack with an electrode of pure Fe, Co or Ni has collinear spin, and any other has no spin, even if it's magnetic. A barrier is the distance from the Fermi level to the film's band edge, extrapolated to its outermost cations along the straight line of the electrostatic potential at its middle's atoms, whose slope is the field. In a polar (001) fluorite that line is fitted with a tail from each face, which falls to 31% a plane, so its field is the one that the middle would have without the faces' distortions. These ideal interfaces miss our marks against measured ones, which are rough, oxidised and full of defects. Our 52 barriers with HSE06's edges are a mean of 0.6 eV (28%) off, counting three that we couldn't calculate as wholly wrong, and their changes between electrodes 0.47 eV (94%), with 71% of signs right. In GaN the Fermi level always came out too near the valence band, by up to 1.2 eV. In our own tests, HSE06 in the whole stack differed from its edges alone by a mean of 0.15 eV, and by up to 0.7 (25%). An electrode twice as thick moved two stacks' barriers by up to 0.07 eV (3%), and Quantum ESPRESSO matched VASP's PBEsol barriers to a mean of 0.01 eV (under 1%). Faces of nearly the same energy can have very different barriers, and the search can miss a lower one. Between HfO₂, Hf₀.₅Zr₀.₅O₂ and ZrO₂ on one electrode, beyond the usual shift between those films, 30% of the barriers differed by over 0.25 eV (14% of their mean), and the worst by 2.5 eV, which can reverse the change on switching. So such a difference may come from the face that was found, and not from the film or electrode."], "members": [{"member": "BaTiO₃", "note": "Its cell has 16 Å², with an electrode strained by up to 1%. It has doubts on spin, carriers that may spill into the film in r²SCAN+rVV10 and a band edge that may pin a lower method.", "r²SCAN+rVV10": 1.06, "PBEsol": 0.79, "LDA": 0.75, "RPBE": 0.86, "TASK": 1.3}, {"member": "PbTiO₃", "note": "Its cell has 15 Å², with an electrode strained by up to 1%. It has doubts on spin and carriers that may spill into the film in r²SCAN+rVV10.", "r²SCAN+rVV10": 1.54, "PBEsol": 1.18, "LDA": 1.13, "RPBE": 1.25, "TASK": 1.8}], "agreement": {"margin": 0.05, "all methods": {"on_each_member's_sign": {"agree": 2, "disagree": 0}, "on_each_pair's_order": {"agree": 1, "disagree": 0}}, "PBEsol against r²SCAN+rVV10": {"on_each_member's_sign": {"agree": 2, "disagree": 0}, "on_each_pair's_order": {"agree": 1, "disagree": 0}, "mean_difference": -0.315, "mean_absolute_difference_as_percent_of_the_mean_size": 24.2, "mean_absolute_difference_in_changes_between_members_as_percent_of_their_mean_size": 18.8}, "LDA against r²SCAN+rVV10": {"on_each_member's_sign": {"agree": 2, "disagree": 0}, "on_each_pair's_order": {"agree": 1, "disagree": 0}, "mean_difference": -0.36, "mean_absolute_difference_as_percent_of_the_mean_size": 27.7, "mean_absolute_difference_in_changes_between_members_as_percent_of_their_mean_size": 20.8}, "RPBE against r²SCAN+rVV10": {"on_each_member's_sign": {"agree": 2, "disagree": 0}, "on_each_pair's_order": {"agree": 1, "disagree": 0}, "mean_difference": -0.245, "mean_absolute_difference_as_percent_of_the_mean_size": 18.8, "mean_absolute_difference_in_changes_between_members_as_percent_of_their_mean_size": 18.7}, "TASK against r²SCAN+rVV10": {"on_each_member's_sign": {"agree": 2, "disagree": 0}, "on_each_pair's_order": {"agree": 1, "disagree": 0}, "mean_difference": 0.25, "mean_absolute_difference_as_percent_of_the_mean_size": 19.2, "mean_absolute_difference_in_changes_between_members_as_percent_of_their_mean_size": 4.2}}}, {"quantity": "the upward polarisation in the film's middle, as a share of the bulk's at the same strain, after relaxing from the upward state", "methods_and_checks": ["Each is a shorted, periodic stack at 0 K, relaxed in r²SCAN+rVV10 in VASP from one domain, with interfaces that the learned potential PET-MAD proposed. The other methods are single points on that structure. The electrodes are strained onto the film, by amounts and in cells that can differ between members. An alloy is one ordered arrangement. A stack with an electrode of pure Fe, Co or Ni has collinear spin, and any other has no spin, even if it's magnetic. The barriers' changes on switching also miss our mark. Eight are a mean of 0.7 eV (130%) from measured ones, which is worse than guessing no change. SrRuO₃'s screening length on BaTiO₃ is 2.1 and 3.4 times two measured ones. An electrode twice as thick moved two stacks' changes by 0.05 eV (14 and 10%). Faces of nearly the same energy can have very different barriers, and the search can miss a lower one. Between HfO₂, Hf₀.₅Zr₀.₅O₂ and ZrO₂ on one electrode, beyond the usual shift between those films, 30% of the barriers differed by over 0.25 eV (14% of their mean), and the worst by 2.5 eV, which can reverse the change on switching. So such a difference may come from the face that was found, and not from the film or electrode."], "members": [{"member": "BaTiO₃", "note": "Its cell has 16 Å², with an electrode strained by up to 1%. It has doubts on spin, carriers that may spill into the film in r²SCAN+rVV10 and a band edge that may pin a lower method.", "r²SCAN+rVV10": 0.68}, {"member": "PbTiO₃", "note": "Its cell has 15 Å², with an electrode strained by up to 1%. It has doubts on spin and carriers that may spill into the film in r²SCAN+rVV10.", "r²SCAN+rVV10": 0.69}]}, {"quantity": "the downward polarisation in the film's middle, as a share of the bulk's at the same strain, after relaxing from the downward state", "methods_and_checks": ["Each is a shorted, periodic stack at 0 K, relaxed in r²SCAN+rVV10 in VASP from one domain, with interfaces that the learned potential PET-MAD proposed. The other methods are single points on that structure. The electrodes are strained onto the film, by amounts and in cells that can differ between members. An alloy is one ordered arrangement. A stack with an electrode of pure Fe, Co or Ni has collinear spin, and any other has no spin, even if it's magnetic. The barriers' changes on switching also miss our mark. Eight are a mean of 0.7 eV (130%) from measured ones, which is worse than guessing no change. SrRuO₃'s screening length on BaTiO₃ is 2.1 and 3.4 times two measured ones. An electrode twice as thick moved two stacks' changes by 0.05 eV (14 and 10%). Faces of nearly the same energy can have very different barriers, and the search can miss a lower one. Between HfO₂, Hf₀.₅Zr₀.₅O₂ and ZrO₂ on one electrode, beyond the usual shift between those films, 30% of the barriers differed by over 0.25 eV (14% of their mean), and the worst by 2.5 eV, which can reverse the change on switching. So such a difference may come from the face that was found, and not from the film or electrode."], "members": [{"member": "BaTiO₃", "note": "Its cell has 16 Å², with an electrode strained by up to 1%. It has doubts on spin, carriers that may spill into the film in r²SCAN+rVV10 and a band edge that may pin a lower method.", "r²SCAN+rVV10": 0.64}, {"member": "PbTiO₃", "note": "Its cell has 15 Å², with an electrode strained by up to 1%. It has doubts on spin and carriers that may spill into the film in r²SCAN+rVV10.", "r²SCAN+rVV10": 0.68}]}, {"quantity": "the top electrode's electron barrier with the polarisation pointing away from it, less that with it pointing towards it, in eV", "methods_and_checks": ["Each is a shorted, periodic stack at 0 K, relaxed in r²SCAN+rVV10 in VASP from one domain, with interfaces that the learned potential PET-MAD proposed. The other methods are single points on that structure. The electrodes are strained onto the film, by amounts and in cells that can differ between members. An alloy is one ordered arrangement. A stack with an electrode of pure Fe, Co or Ni has collinear spin, and any other has no spin, even if it's magnetic. A barrier is the distance from the Fermi level to the film's band edge, extrapolated to its outermost cations along the straight line of the electrostatic potential at its middle's atoms, whose slope is the field. In a polar (001) fluorite that line is fitted with a tail from each face, which falls to 31% a plane, so its field is the one that the middle would have without the faces' distortions. A cubic electrode on a perovskite starts from one registry in both polarities, and otherwise each polarity has its own lowest interfaces. A change in their bonding can outweigh the imperfect screening, and reverse the sign. The barriers' changes on switching also miss our mark. Eight are a mean of 0.7 eV (130%) from measured ones, which is worse than guessing no change. SrRuO₃'s screening length on BaTiO₃ is 2.1 and 3.4 times two measured ones. An electrode twice as thick moved two stacks' changes by 0.05 eV (14 and 10%). Faces of nearly the same energy can have very different barriers, and the search can miss a lower one. Between HfO₂, Hf₀.₅Zr₀.₅O₂ and ZrO₂ on one electrode, beyond the usual shift between those films, 30% of the barriers differed by over 0.25 eV (14% of their mean), and the worst by 2.5 eV, which can reverse the change on switching. So such a difference may come from the face that was found, and not from the film or electrode."], "members": [{"member": "BaTiO₃", "note": "Its cell has 16 Å², with an electrode strained by up to 1%. It has doubts on spin, carriers that may spill into the film in r²SCAN+rVV10 and a band edge that may pin a lower method.", "r²SCAN+rVV10": 0.71, "PBEsol": 0.64, "LDA": 0.64, "RPBE": 0.66, "TASK": 0.81}, {"member": "PbTiO₃", "note": "Its cell has 15 Å², with an electrode strained by up to 1%. It has doubts on spin and carriers that may spill into the film in r²SCAN+rVV10.", "r²SCAN+rVV10": 1.55, "PBEsol": 1.32, "LDA": 1.31, "RPBE": 1.35, "TASK": 1.72}], "agreement": {"margin": 0.05, "all methods": {"on_each_member's_sign": {"agree": 2, "disagree": 0}, "on_each_pair's_order": {"agree": 1, "disagree": 0}}, "PBEsol against r²SCAN+rVV10": {"on_each_member's_sign": {"agree": 2, "disagree": 0}, "on_each_pair's_order": {"agree": 1, "disagree": 0}, "mean_difference": -0.15, "mean_absolute_difference_as_percent_of_the_mean_size": 13.3, "mean_absolute_difference_in_changes_between_members_as_percent_of_their_mean_size": 19.0}, "LDA against r²SCAN+rVV10": {"on_each_member's_sign": {"agree": 2, "disagree": 0}, "on_each_pair's_order": {"agree": 1, "disagree": 0}, "mean_difference": -0.155, "mean_absolute_difference_as_percent_of_the_mean_size": 13.7, "mean_absolute_difference_in_changes_between_members_as_percent_of_their_mean_size": 20.2}, "RPBE against r²SCAN+rVV10": {"on_each_member's_sign": {"agree": 2, "disagree": 0}, "on_each_pair's_order": {"agree": 1, "disagree": 0}, "mean_difference": -0.125, "mean_absolute_difference_as_percent_of_the_mean_size": 11.1, "mean_absolute_difference_in_changes_between_members_as_percent_of_their_mean_size": 17.9}, "TASK against r²SCAN+rVV10": {"on_each_member's_sign": {"agree": 2, "disagree": 0}, "on_each_pair's_order": {"agree": 1, "disagree": 0}, "mean_difference": 0.135, "mean_absolute_difference_as_percent_of_the_mean_size": 11.9, "mean_absolute_difference_in_changes_between_members_as_percent_of_their_mean_size": 8.3}}}, {"quantity": "the top electrode's effective screening length, in Å", "methods_and_checks": ["Each is a shorted, periodic stack at 0 K, relaxed in r²SCAN+rVV10 in VASP from one domain, with interfaces that the learned potential PET-MAD proposed. The other methods are single points on that structure. The electrodes are strained onto the film, by amounts and in cells that can differ between members. An alloy is one ordered arrangement. A stack with an electrode of pure Fe, Co or Ni has collinear spin, and any other has no spin, even if it's magnetic. A barrier is the distance from the Fermi level to the film's band edge, extrapolated to its outermost cations along the straight line of the electrostatic potential at its middle's atoms, whose slope is the field. In a polar (001) fluorite that line is fitted with a tail from each face, which falls to 31% a plane, so its field is the one that the middle would have without the faces' distortions. The effective screening length is ε₀ times the barrier's change on switching, over the displacement field's. A cubic electrode on a perovskite starts from one registry in both polarities, and otherwise each polarity has its own lowest interfaces. A change in their bonding can outweigh the imperfect screening, and reverse the sign. The barriers' changes on switching also miss our mark. Eight are a mean of 0.7 eV (130%) from measured ones, which is worse than guessing no change. SrRuO₃'s screening length on BaTiO₃ is 2.1 and 3.4 times two measured ones. An electrode twice as thick moved two stacks' changes by 0.05 eV (14 and 10%). Faces of nearly the same energy can have very different barriers, and the search can miss a lower one. Between HfO₂, Hf₀.₅Zr₀.₅O₂ and ZrO₂ on one electrode, beyond the usual shift between those films, 30% of the barriers differed by over 0.25 eV (14% of their mean), and the worst by 2.5 eV, which can reverse the change on switching. So such a difference may come from the face that was found, and not from the film or electrode."], "members": [{"member": "BaTiO₃", "note": "Its cell has 16 Å², with an electrode strained by up to 1%. It has doubts on spin, carriers that may spill into the film in r²SCAN+rVV10 and a band edge that may pin a lower method.", "r²SCAN+rVV10": 0.144}, {"member": "PbTiO₃", "note": "Its cell has 15 Å², with an electrode strained by up to 1%. It has doubts on spin and carriers that may spill into the film in r²SCAN+rVV10.", "r²SCAN+rVV10": 0.114}]}, {"quantity": "the built-in voltage, as the top's electron barrier less the bottom's at no displacement field, in V", "methods_and_checks": ["Each is a shorted, periodic stack at 0 K, relaxed in r²SCAN+rVV10 in VASP from one domain, with interfaces that the learned potential PET-MAD proposed. The other methods are single points on that structure. The electrodes are strained onto the film, by amounts and in cells that can differ between members. An alloy is one ordered arrangement. A stack with an electrode of pure Fe, Co or Ni has collinear spin, and any other has no spin, even if it's magnetic. A barrier is the distance from the Fermi level to the film's band edge, extrapolated to its outermost cations along the straight line of the electrostatic potential at its middle's atoms, whose slope is the field. In a polar (001) fluorite that line is fitted with a tail from each face, which falls to 31% a plane, so its field is the one that the middle would have without the faces' distortions. The four built-in voltages that we checked against measurements were a mean of 1.3 V (about 190%) off, and two had the wrong sign. Faces of nearly the same energy can have very different barriers, and the search can miss a lower one. Between HfO₂, Hf₀.₅Zr₀.₅O₂ and ZrO₂ on one electrode, beyond the usual shift between those films, 30% of the barriers differed by over 0.25 eV (14% of their mean), and the worst by 2.5 eV, which can reverse the change on switching. So such a difference may come from the face that was found, and not from the film or electrode."], "members": [{"member": "BaTiO₃", "note": "Its cell has 16 Å², with an electrode strained by up to 1%. It has doubts on spin, carriers that may spill into the film in r²SCAN+rVV10 and a band edge that may pin a lower method.", "r²SCAN+rVV10": 0.03, "PBEsol": 0.05, "LDA": 0.05, "RPBE": 0.04, "TASK": 0.05}, {"member": "PbTiO₃", "note": "Its cell has 15 Å², with an electrode strained by up to 1%. It has doubts on spin and carriers that may spill into the film in r²SCAN+rVV10.", "r²SCAN+rVV10": 0.07, "PBEsol": 0.07, "LDA": 0.08, "RPBE": 0.07, "TASK": 0.06}], "agreement": {"margin": 0.05, "all methods": {"on_each_member's_sign": {"agree": 1, "disagree": 0, "too_close_to_tell": 1}, "on_each_pair's_order": {"agree": 0, "disagree": 0, "too_close_to_tell": 1}}, "PBEsol against r²SCAN+rVV10": {"on_each_member's_sign": {"agree": 1, "disagree": 0, "too_close_to_tell": 1}, "on_each_pair's_order": {"agree": 0, "disagree": 0, "too_close_to_tell": 1}, "mean_difference": 0.01, "mean_absolute_difference_as_percent_of_the_mean_size": null, "mean_absolute_difference_in_changes_between_members_as_percent_of_their_mean_size": null}, "LDA against r²SCAN+rVV10": {"on_each_member's_sign": {"agree": 1, "disagree": 0, "too_close_to_tell": 1}, "on_each_pair's_order": {"agree": 0, "disagree": 0, "too_close_to_tell": 1}, "mean_difference": 0.015, "mean_absolute_difference_as_percent_of_the_mean_size": null, "mean_absolute_difference_in_changes_between_members_as_percent_of_their_mean_size": null}, "RPBE against r²SCAN+rVV10": {"on_each_member's_sign": {"agree": 1, "disagree": 0, "too_close_to_tell": 1}, "on_each_pair's_order": {"agree": 0, "disagree": 0, "too_close_to_tell": 1}, "mean_difference": 0.005, "mean_absolute_difference_as_percent_of_the_mean_size": null, "mean_absolute_difference_in_changes_between_members_as_percent_of_their_mean_size": null}, "TASK against r²SCAN+rVV10": {"on_each_member's_sign": {"agree": 1, "disagree": 0, "too_close_to_tell": 1}, "on_each_pair's_order": {"agree": 0, "disagree": 0, "too_close_to_tell": 1}, "mean_difference": 0.005, "mean_absolute_difference_as_percent_of_the_mean_size": null, "mean_absolute_difference_in_changes_between_members_as_percent_of_their_mean_size": null}}}, {"quantity": "the energy polarised upwards less downwards, in J/m²", "methods_and_checks": ["Each is a shorted, periodic stack at 0 K, relaxed in r²SCAN+rVV10 in VASP from one domain, with interfaces that the learned potential PET-MAD proposed. The other methods are single points on that structure. The electrodes are strained onto the film, by amounts and in cells that can differ between members. An alloy is one ordered arrangement. A stack with an electrode of pure Fe, Co or Ni has collinear spin, and any other has no spin, even if it's magnetic. These energies have no measured values to be checked against. Faces of nearly the same energy can have very different barriers, and the search can miss a lower one. Between HfO₂, Hf₀.₅Zr₀.₅O₂ and ZrO₂ on one electrode, beyond the usual shift between those films, 30% of the barriers differed by over 0.25 eV (14% of their mean), and the worst by 2.5 eV, which can reverse the change on switching. So such a difference may come from the face that was found, and not from the film or electrode."], "members": [{"member": "BaTiO₃", "note": "Its cell has 16 Å², with an electrode strained by up to 1%. It has doubts on spin, carriers that may spill into the film in r²SCAN+rVV10 and a band edge that may pin a lower method.", "r²SCAN+rVV10": -0.01, "PBEsol": -0.02, "LDA": 0.0, "RPBE": -0.06}, {"member": "PbTiO₃", "note": "Its cell has 15 Å², with an electrode strained by up to 1%. It has doubts on spin and carriers that may spill into the film in r²SCAN+rVV10.", "r²SCAN+rVV10": -0.09, "PBEsol": -0.09, "LDA": -0.11, "RPBE": -0.06}], "agreement": {"margin": 0.03, "all methods": {"on_each_member's_sign": {"agree": 1, "disagree": 0, "too_close_to_tell": 1}, "on_each_pair's_order": {"agree": 0, "disagree": 0, "too_close_to_tell": 1}}, "PBEsol against r²SCAN+rVV10": {"on_each_member's_sign": {"agree": 1, "disagree": 0, "too_close_to_tell": 1}, "on_each_pair's_order": {"agree": 1, "disagree": 0}, "mean_difference": -0.005, "mean_absolute_difference_as_percent_of_the_mean_size": 10.0, "mean_absolute_difference_in_changes_between_members_as_percent_of_their_mean_size": 12.5}, "LDA against r²SCAN+rVV10": {"on_each_member's_sign": {"agree": 1, "disagree": 0, "too_close_to_tell": 1}, "on_each_pair's_order": {"agree": 1, "disagree": 0}, "mean_difference": -0.005, "mean_absolute_difference_as_percent_of_the_mean_size": 30.0, "mean_absolute_difference_in_changes_between_members_as_percent_of_their_mean_size": 37.5}, "RPBE against r²SCAN+rVV10": {"on_each_member's_sign": {"agree": 1, "disagree": 0, "too_close_to_tell": 1}, "on_each_pair's_order": {"agree": 0, "disagree": 0, "too_close_to_tell": 1}, "mean_difference": -0.01, "mean_absolute_difference_as_percent_of_the_mean_size": 80.0, "mean_absolute_difference_in_changes_between_members_as_percent_of_their_mean_size": 100.0}}}]}